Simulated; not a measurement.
{"formula": "BaMn(SeO4)2", "space_group": "R-3", "property": "Raman spectrum", "method": {"name": "harmonic modes at Γ, from force constants by displacements in r²SCAN+U, and Raman tensors by perturbation theory in PBEsol, with Placzek's formula for a powder's areas at 532 nm and 300 K, off resonance", "program": "The DFT code, with our own scripts for the modes, their symmetries and their areas", "known_error": "In our tests on 11 magnets with a gap, ten of them with a U, half of 62 measured Raman lines were met within 1.2%, and nine in ten within 3.8%."}, "notes": ["Strongest means of largest area. Widths aren't calculated, and a narrow line may stand taller.", "At third order the DFT code takes a magnet only in a GGA without a U, whose gap is usually far too narrow, and the response may then be several times too large. So the lines' areas, the permittivity and any longitudinal frequency are unsettled, and nothing that rests on them counts as a value.", "Only a few kinds of bond are examined in naming a mode's motion, so it may also stretch others.", "Scattering by magnons is left out.", "The remaining notes are on the crystal's structure and ground state.", "In our tests on oxides of divalent Mn or Ni, the gap in r²SCAN with a U was mostly too narrow, by up to 1.8 eV.", "r²SCAN+U can choose the wrong magnetic order, or give one to a crystal that really has none."], "caution": "Some of these results are doubtful; see the notes after them.", "values": {"lines_allowed_by_symmetry": 10, "strongest_line_cm-1": null, "strongest_line_percent_of_area": null, "strongest_line_efficiency_1e-9_per_cm_per_sr": null, "total_efficiency_1e-9_per_cm_per_sr": null, "lines": [{"frequency_cm-1": 114, "symmetry": "Eg", "area_percent_of_strongest": null, "kinetic_energy_and_motion": "Se 52%, O 48%; shifts SeO₄ groups"}, {"frequency_cm-1": 136, "symmetry": "Ag", "area_percent_of_strongest": null, "kinetic_energy_and_motion": "Se 62%, O 38%; shifts SeO₄ groups"}, {"frequency_cm-1": 181, "symmetry": "Eg", "area_percent_of_strongest": null, "kinetic_energy_and_motion": "O 95%; turns SeO₄ groups"}, {"frequency_cm-1": 259, "symmetry": "Ag", "area_percent_of_strongest": null, "kinetic_energy_and_motion": "O 95%; turns SeO₄ groups"}, {"frequency_cm-1": 353, "symmetry": "Eg", "area_percent_of_strongest": null, "kinetic_energy_and_motion": "O 98%; bends SeO₄ groups"}, {"frequency_cm-1": 426, "symmetry": "Ag", "area_percent_of_strongest": null, "kinetic_energy_and_motion": "O 89%; bends SeO₄ groups"}, {"frequency_cm-1": 427, "symmetry": "Eg", "area_percent_of_strongest": null, "kinetic_energy_and_motion": "O 80%, Se 20%; bends SeO₄ groups"}, {"frequency_cm-1": 831, "symmetry": "Ag", "area_percent_of_strongest": null, "kinetic_energy_and_motion": "O 100%; stretches Se–O symmetrically"}, {"frequency_cm-1": 846, "symmetry": "Eg", "area_percent_of_strongest": null, "kinetic_energy_and_motion": "O 79%, Se 21%; stretches Se–O antisymmetrically"}, {"frequency_cm-1": 888, "symmetry": "Ag", "area_percent_of_strongest": null, "kinetic_energy_and_motion": "O 78%, Se 22%; stretches Se–O antisymmetrically"}], "optical_modes_by_where_symmetry_allows_them": {"Raman": "5Ag + 5Eg", "infrared": "6Au + 6Eu"}, "mean_electronic_permittivity_in_PBEsol": null}, "structure": {"cell": {"a": 5.106, "c": 22.674}, "sites": [["Ba", "3a", 0, 0, 0], ["Mn", "3b", 0, 0, 0.5], ["Se", "6c", 0, 0, 0.2447], ["O", "6c", 0, 0, 0.3176], ["O", "18f", 0.0025, 0.3107, 0.2239]], "relaxed_in": "r²SCAN+U (U = 1.7 eV on Mn)", "starting_structure": "a calculated one from the Alexandria database"}, "ground_state": {"method": "r²SCAN+U", "program": "dft", "energy_above_hull_meV_per_atom": 52, "magnetic_order": "ferromagnetic", "kind_of_order_is_decided_in_this_method": false}, "notes_on_the_results": {"notes": ["By the unsettled areas, the line of largest area, at 831 cm⁻¹ and of symmetry Ag, has an efficiency of 1578 × 10⁻⁹ per cm and steradian, and 58% of the area of all the lines. Together, they have 2720 × 10⁻⁹ per cm and steradian.", "In the vibration at 831 cm⁻¹, with the largest move of an atom taken as 0.1 Å, the first-order changes of length include +0.10 Å for Se–O (1.65 Å long) and −0.07 Å for Mn–O (2.18 Å long).", "For the three strongest lines by the unsettled areas, the sites with at least 15% of the kinetic energy are: O2 (76%) and O1 (24%) in the Ag line at 831 cm⁻¹; O2 (43%), O1 (37%) and Se (20%) in the Eg line at 427 cm⁻¹; O2 (77%) and O1 (21%) in the Eg line at 353 cm⁻¹. An element's sites are numbered in the structure's order.", "With a least direct gap of only 1.65 eV in PBEsol, the Raman strengths are rough, and in our test a gap of 1.2 eV gave ZnO the wrong strongest line. They grow fast as a gap narrows, so any error in the gap shows in them, and a laser of 2.33 eV that is near the real gap, or above it, gives other strengths, by resonance.", "A separate calculation of its harmonic spectrum, by frozen waves, found no imaginary mode at its own wavevectors.", "The remaining notes are on the crystal's structure and ground state.", "The magnetic order is undecided, since the lowest states are too close to rank with confidence.", "The gap depends on the order: in r²SCAN+U and on the same k-points, another state, with opposed spins and no net moment, has a gap that is 0.12 eV wider."]}, "run_times": {"this_property": ["r²SCAN+U finite-difference Γ-point phonons with their ground state (12 atoms, 64 k-points, spin-polarised): 65 s on 16 vCPUs (AMD EPYC).", "PBEsol single point, 3 runs (12 atoms, spin-polarised): from 5 s (64 k-points) to 19 s (256 k-points) on 4 vCPUs (Intel Xeon), summing to 33 s.", "PBEsol DFPT Raman tensors and χ⁽²⁾ with their ground state (12 atoms, 5×5×5 k-mesh, 6×6×6 k-mesh for the field's response in a reduced basis, spin-polarised): 16 min on 16 vCPUs (Intel Xeon).", "PBEsol single point with band energies (12 atoms, 256 k-points, bands at 68 k-points, spin-polarised): 16 s on 16 vCPUs (Intel Xeon).", "PBEsol single point with band energies (12 atoms, 256 k-points, bands at 25 k-points, spin-polarised): 25 s on 4 vCPUs (Intel Xeon).", "Together these used 4.7 vCPU-hours."]}}